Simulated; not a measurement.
{"material": "amorphous Si₅₂B₄₈ oxide", "nominal_atomic_percent": {"B": 17.39, "O": 63.77, "Si": 18.84}, "how_its_cells_were_made": "The learned potential PET-MAD-S 1.6 cooled 6 melts of about 101 atoms (starting temperature 4300 to 4500 K) at 120 K/ps, with its pressure corrected to DFT's, to 45% of their starting temperature, and then to 300 K in a few ps. VASP, in r²SCAN+rVV10 without spin, then relaxed each glass's atoms and volume at 0 K. Springs kept the hot anions from pairing. So fast a quench leaves more disorder than a real glass has, and the composition may really crystallise or unmix.", "cell": "Number 2 of 6. One cell's values scatter about the glass's.", "atoms_in_the_cell": {"B": 18, "O": 65, "Si": 19}, "structure": {"method": "A learned potential's quench, last relaxed in r²SCAN+rVV10 by our DFT code.", "cubic_cell_side_angstrom": 11.306, "positions_angstrom": {"B": [[8.36, 10.95, 6.56], [8.65, 4.37, 0.86], [5.15, 9.18, 3.79], [0.55, 3.01, 11.08], [11.11, 4.24, 8.97], [5.06, 5.96, 0.04], [0.06, 9.83, 1.49], [0.18, 2.09, 2.05], [3.22, 5.69, 4.11], [5.58, 9.63, 10.83], [10.83, 1.86, 4.29], [3.99, 0.08, 3.94], [8.78, 10.69, 10.94], [0.95, 7.62, 9.51], [3.55, 4.21, 2.22], [7.58, 3.48, 3.03], [8.58, 2.01, 7.05], [10.68, 5.39, 2.02]], "O": [[5.93, 10.94, 10.56], [8.3, 4.27, 10.85], [10.45, 1.99, 2.96], [5.66, 1.07, 1.41], [2.68, 11.02, 4.01], [4.3, 1.37, 3.65], [4.35, 8.63, 2.84], [8.18, 0.97, 6.23], [6.61, 4.29, 8.82], [11.25, 2.91, 1.0], [10.8, 4.79, 3.25], [6.17, 8.47, 4.34], [6.43, 2.83, 3.34], [9.58, 5.29, 1.22], [9.01, 0.51, 10.22], [6.55, 2.3, 10.54], [9.52, 1.81, 8.04], [0.4, 10.35, 0.27], [2.94, 3.96, 6.68], [0.62, 10.26, 2.66], [5.13, 6.76, 1.16], [9.01, 10.61, 7.72], [7.97, 3.21, 6.87], [4.53, 9.31, 0.34], [4.07, 6.1, 7.81], [1.36, 1.44, 2.31], [9.62, 7.3, 7.47], [8.5, 7.53, 5.08], [10.07, 5.08, 8.66], [8.36, 9.4, 3.26], [4.12, 1.58, 10.55], [1.82, 6.63, 9.2], [2.91, 4.3, 9.28], [5.53, 4.33, 6.44], [3.72, 6.05, 5.31], [8.32, 4.04, 4.03], [0.4, 6.17, 1.56], [8.58, 10.68, 0.98], [0.65, 3.79, 7.99], [7.97, 8.08, 0.94], [10.95, 7.34, 9.75], [11.22, 11.15, 9.06], [7.84, 10.01, 5.75], [11.28, 3.93, 10.28], [8.38, 6.94, 9.79], [2.61, 7.61, 1.17], [2.34, 11.14, 9.98], [4.18, 6.38, 10.4], [10.38, 8.89, 1.6], [2.72, 4.94, 1.39], [4.98, 10.48, 4.18], [7.6, 5.8, 6.87], [9.89, 5.4, 5.62], [0.34, 0.82, 4.63], [1.37, 8.9, 9.54], [2.28, 6.45, 3.49], [7.93, 3.57, 1.71], [8.82, 9.49, 10.24], [2.58, 1.92, 8.38], [4.26, 3.17, 1.74], [1.57, 2.19, 10.79], [5.8, 4.83, 11.25], [6.33, 8.61, 10.28], [3.71, 4.54, 3.54], [10.47, 2.88, 5.11]], "Si": [[4.11, 5.09, 6.54], [0.94, 10.36, 10.05], [8.91, 6.51, 6.25], [7.87, 8.22, 10.62], [9.75, 6.64, 8.95], [2.68, 1.4, 9.92], [6.8, 3.89, 10.37], [3.26, 5.89, 9.19], [2.24, 3.46, 8.05], [7.71, 8.86, 4.64], [9.85, 4.27, 4.48], [6.94, 4.38, 7.25], [9.71, 0.35, 8.75], [5.57, 1.14, 11.1], [1.96, 6.3, 1.9], [8.81, 9.23, 1.74], [5.21, 2.12, 2.56], [1.28, 0.22, 3.41], [4.17, 8.08, 1.34]]}}, "density": {"method": "The volume that VASP's r²SCAN+rVV10 gave after the learned potential's quench.", "known_error": "It was 4% from the measured density (root mean square) in 45 oxide glasses and dense films.", "g_per_cm3": 2.03}, "thermal_conductivity": {"method": "Calculated by the harmonic theory of Allen and Feldman, in r²SCAN+rVV10 without spin, by our plane-wave PAW DFT code. That relaxed the cell's atoms again at its volume, to 0.003 eV/Å, and found its force constants by perturbation theory, at 500 eV and Γ. They were interpolated to 4×4×4 wavevectors, with the long-ranged forces of the Born charges. A mode's diffusivity sums its couplings to the others by the heat flux, and we gave that sum's delta function a Gaussian's standard deviation of 1.7 meV, which is four spacings of the lower half of the modes. The modes have Bose–Einstein statistics, and the structure is frozen at every temperature. Anharmonicity, the long free paths of sound waves, any electrons' heat and a film's interfaces are left out.", "known_error": "It usually reads low, and it failed its check on films. For about 55 bulk oxide glasses at room temperature, it gave a median 0.8 of the measured value, and 0.65 to 1.1 for eight in ten. About a quarter of those were measured as diffusivities, which we multiplied by our own heat capacities. For 19 oxide and nitride films the median was 0.8 too, but that range was 0.5 to 1.6, and it predicted the changes between one laboratory's films no better than assuming none. In–Zn and In–Ga–Zn oxides read 0.45 to 0.75, and no oxide of Hf or Zr could be checked. Other temperatures are nearly unchecked, and the cold values can be much lower still, as Si₃N₄'s was at 100 K.", "at_300_k_w_per_m_k": 0.684, "along_x_y_and_z_at_300_k_w_per_m_k": [0.705, 0.706, 0.641], "by_temperature_w_per_m_k": {"100 K": 0.346, "150 K": 0.47, "200 K": 0.56, "250 K": 0.629, "300 K": 0.684, "400 K": 0.764, "500 K": 0.82, "600 K": 0.859}}, "dielectric_response": {"method": "Perturbation theory in r²SCAN+rVV10 by our DFT code, on a shifted 2×2×2 mesh, with the ions' part from the harmonic modes at Γ. One soft mode can dominate that part in a cell.", "known_error": "These weren't themselves checked against measurements. In 356 oxide cells both constants were a median 2% above those of a method in VASP, whose static constant erred by about 25% against measured oxides. That one was 1.6 to 1.8 times too high for five of nine films with much La or Zr, and only 0.4 to 0.6 of the four highest measured constants, those of Nb₂O₅, SrTa₂O₆, LaLuO₃ and a bismuth borate.", "electronic_dielectric_constant": 2.11, "static_dielectric_constant": 3.48, "mean_born_charges_e": {"B": 2.19, "O": -1.55, "Si": 3.23}}, "run_times": ["r²SCAN+rVV10 relaxation, perturbation theory with a field and Allen–Feldman sums in our DFT code (102 atoms): 384 s on 16 vCPUs (AMD EPYC)."]}